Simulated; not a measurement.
{"formula": "Re2N", "space_group": "P6_3/mmc", "property": "relaxed structure and formation energy", "method": {"name": "r²SCAN", "program": "our DFT code", "known_error": "On compounds other than oxides and halides in our tests, it missed measured formation enthalpies by 0.06 eV per atom and volumes by 1.6% on average. Its competing phases and elements may have used any of our builds. Put on one zero, their energies agreed within 0.13 meV per atom in nine of ten, but about one magnetic run in fifty ended in another state."}, "notes": ["A learned potential took the relaxation's first steps, and DFT finished it. No distortion of lower symmetry was looked for, except any that an order of spins or orbitals brings, so the crystal may be unstable against one.", "The values with spin–orbit coupling rest on a further run, with no atom moved. All the others leave it out. In our tests on six compounds, our DFT code and VASP differed by 0.01 eV per atom on average in the coupling's effect on the formation energy.", "The hull is built from a list of measured and predicted phases of these elements, in the same method. Most of those were relaxed by a learned potential and then loosely by DFT, which in a few left the potential's cell as it was.", "In our tests the cohesive energies of 22 transition metals missed by 0.4 eV per atom on average, and a compound carries its elements' errors in proportion.", "The states at the Fermi level are averaged over about 0.1 eV.", "The formation energy is relative to hcp Re and N₂ molecules.", "Our list of phases has no other structure of this formula, so none was compared."], "structure": {"cell": {"a": 2.839, "c": 9.808}, "sites": [["Re", "4f", "1/3", "2/3", 0.6054], ["N", "2c", "1/3", "2/3", 0.25]], "relaxed_in": "r²SCAN", "before_relaxation": {"source": "a calculated one from the Materials Project", "space_group": "P6_3/mmc", "cell": {"a": 2.851, "c": 9.835}, "sites": [["Re", "4f", "1/3", "2/3", 0.6055], ["N", "2c", "1/3", "2/3", 0.25]]}}, "values": {"formation_energy_eV_per_atom": -0.052, "energy_above_hull_meV_per_atom": 41, "cohesive_energy_eV_per_atom": 6.68, "band_gap_eV": 0.0, "states_at_fermi_level_per_eV_per_atom": 0.33, "unenhanced_sommerfeld_coefficient_mJ_per_K2_per_mol_of_atoms": 0.79, "density_g_per_cm3": 18.74, "volume_Å3_per_atom": 11.41, "magnetic_order": "none", "formation_energy_with_spin_orbit_eV_per_atom": -0.005, "band_gap_with_spin_orbit_eV": 0.0, "states_at_fermi_level_with_spin_orbit_per_eV_per_atom": 0.34, "dimensions_of_bonding": 3, "is_polar": false, "nearest_neighbours_Å": {"Re–N": 2.17}, "neighbours": {"Re": "3 N at 2.17 Å and 10 Re (3 at 2.64 and 7 at 2.84 Å)", "N": "6 Re at 2.17 Å [NRe₆ trigonal prism]"}, "lowest_mixture_of_other_formulas": [{"formula": "Re3N", "space_group": "P-6m2", "share_of_atoms": 0.889, "formation_energy_eV_per_atom": -0.103, "structure_is_from": "the Materials Project"}, {"formula": "N2", "space_group": "Pa-3", "share_of_atoms": 0.111, "formation_energy_eV_per_atom": -0.016, "structure_is_from": "the Materials Project"}], "energy_above_that_mixture_meV_per_atom": 41}, "measured": ["The measured bulk modulus is 401 GPa, on a polycrystal (quoted by Friedrich et al., Materials, 2011).", "Measured on Re2N (phase not stated): formation enthalpy 4.1 kJ/mol (298 K).", "Measured on Re2N (phase not stated): formation enthalpy 4.1 kJ/mol, or 0.014 eV/atom (298 K)."], "notes_on_the_results": {"notes": ["Through its 3 N, Re shares a face with 1 Re, and corners with 12 Re (Re–N–Re 82 to 136°).", "The relaxed crystal is itself among the listed phases, one from the Materials Project, and the Materials Project or the COD lists a sample in its space group.", "No lower state came from starting with parallel spins."]}, "run_times": {"relaxation_and_ground_state": ["Our DFT code, r²SCAN single point, 5 runs (6 atoms): from 3 s (576 k-points, light settings) to 11 s (192 k-points, spin-polarised) on 4 vCPUs, summing to 29 s.", "Our DFT code, r²SCAN relaxation, 2 runs (6 atoms): 8 s (676 k-points, 5 steps) and 8 s (1,445 k-points, 4 steps) on 4 vCPUs (Intel Xeon 6975P-C).", "Our DFT code, r²SCAN single point with band energies (6 atoms, 784 k-points, bands at 248 k-points): 10 s on 4 vCPUs (Intel Xeon 6975P-C).", "Our DFT code, r²SCAN single point with density of states (6 atoms, 300 k-points, 2,400-point k-mesh for the density of states): 7 s on 4 vCPUs (Intel Xeon 6975P-C).", "Our DFT code, r²SCAN+SOC single point with density of states (6 atoms, 300 k-points, 2,400-point k-mesh for the density of states): 19 s on 4 vCPUs (Intel Xeon Platinum 8488C).", "Together these used 5.4 vCPU-minutes."]}}